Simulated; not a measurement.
{"formula": "BaV2O6·H2O", "space_group": "P2_12_12_1", "property": "the elastic constants, and the bulk, shear and Young's moduli", "method": {"name": "small strains, starting from the crystal as relaxed in optB86b-vdW", "program": "VASP 6.6.1", "run_in": "optB86b-vdW", "as_run": ["VASP strained the relaxed crystal, in optB86b-vdW."], "by_quantity": ["bulk modulus: optB86b-vdW, Hill's mean"], "in_general": "The cell is strained slightly along each independent direction, its atoms are relaxed, and the elastic constants are read from the stresses, in the ground state's own method and magnetic order. The moduli are Hill's means for a dense polycrystal at 0 K. They say how a perfect crystal gives at first, and nothing of when it yields or breaks. Our DFT code, VASP or ABINIT gives the forces and stresses, and our own scripts fit the constants to them. Outside our DFT code they also relax the atoms, and they correct VASP's stress for its cutoff."}, "notes": ["VASP strained the relaxed crystal, in optB86b-vdW."], "structure": {"cell": {"a": 7.362, "b": 8.99, "c": 9.751}, "sites": [["Ba", "4a", 0.2359, 0.1038, 0.473], ["V", "4a", 0.0325, 0.7709, 0.6772], ["V", "4a", 0.2208, 0.4953, 0.4916], ["O", "4a", 0.006, 0.2364, 0.6587], ["O", "4a", 0.0532, 0.5944, 0.5908], ["O", "4a", 0.1007, 0.3791, 0.3939], ["O", "4a", 0.1013, 0.8573, 0.3396], ["O", "4a", 0.1427, 0.6063, 0.0871], ["O", "4a", 0.1563, 0.3762, 0.8875], ["O", "4a", 0.2188, 0.8732, 0.6715], ["H", "4a", 0.0136, 0.8693, 0.2633], ["H", "4a", 0.1529, 0.7576, 0.3289]], "relaxed_in": "optB86b-vdW", "starting_structure": "one from the Crystallography Open Database (Avtamonova et al., Izvestiya Akademii Nauk SSSR, Neorganicheskie Materialy, 1988), to which we added H by geometry"}, "values": {"bulk_modulus_in_GPa": 35, "shear_modulus_in_GPa": 18, "Young's_modulus_in_GPa": 46}, "notes_on_the_results": {"notes": ["Elastic constants in GPa (atoms relaxed under strains of about 1%, x along a and y in the plane of a and b): C₁₁ = 63.0, C₁₂ = 31.7, C₁₃ = 24.7, C₂₂ = 80.0, C₂₃ = 26.3, C₃₃ = 34.5, C₄₄ = 16.3, C₅₅ = 21.2, C₆₆ = 26.6.", "A polycrystal, by Hill's mean: bulk modulus 35.1 GPa, shear modulus 17.9 GPa, Young's modulus 45.9 GPa, Poisson's ratio 0.28."]}, "run_times": {"this_calculation": ["The learned potential PET-OMat, finite-difference Hessian to precondition DFT's relaxation, 7 runs (48 atoms): 18 to 33 s each on 4 vCPUs (AMD EPYC), summing to 3.5 min.", "VASP, optB86b-vdW relaxation in a fixed cell for the elastic constants, 7 runs (48 atoms, 36 k-points): from 22 min (4 steps) to 61 min (8 steps) on 32 vCPUs, summing to 5.2 h.", "Together these used 167 vCPU-hours."]}}